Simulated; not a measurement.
{"formula": "BaPt2GeSi", "space_group": "P4/nmm", "property": "band gap", "method": {"name": "HSE06, without phonons or spin–orbit coupling", "program": "dft", "known_error": "In our tests HSE06 closed several narrow gaps, of up to 0.3 eV, and an optical one of 0.75 eV. A zero can also be false where the real crystal has a lower symmetry."}, "structure": {"origin_choice": 2, "cell": {"a": 4.487, "c": 10.011}, "sites": [["Ba", "2c", 0.25, 0.25, 0.2534], ["Pt", "2a", 0.75, 0.25, 0], ["Pt", "2c", 0.25, 0.25, 0.6327], ["Ge", "2b", 0.75, 0.25, 0.5], ["Si", "2c", 0.25, 0.25, 0.8848]], "relaxed_in": "r²SCAN", "starting_structure": "a calculated one from the Open Quantum Materials Database"}, "values": {"band_gap_eV": 0.0, "band_gap_with_spin_orbit_eV": null}, "ground_state": {"method": "r²SCAN", "program": "dft", "energy_above_hull_meV_per_atom": 102, "band_gap_eV": 0.0, "band_gap_with_spin_orbit_eV": 0.0, "magnetic_order": "none"}, "notes_on_the_results": {"notes": ["HSE06 with spin–orbit coupling wasn't run, since so plain a metal would have no gap with it either."]}, "run_times": {"this_property": ["HSE06 single point with band energies (10 atoms, 72 k-points, bands at 7 k-points): 21 s on 16 vCPUs (AMD EPYC)."]}}